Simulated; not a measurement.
{"formula": "Ca2Cu17", "space_group": "R-3m", "property": "orbital make-up of the electronic states", "method": {"name": "r²SCAN, with Löwdin's projections of the states", "program": "our DFT code", "known_error": "In our tests on 61 crystals, our DFT code and VASP agreed within 0.05 eV on a centre and 1 point on a share nine times in ten, but another choice of orbitals often changes a share by 10 to 60% of itself, and typically moves a centre by 0.1 eV, or by 0.3 for an early metal's d and 0.7 for a metal's p."}, "notes": ["Our DFT code projects the states on free atoms' orbitals, made orthogonal by Löwdin's method, and our own script averages over energy, so counts and shares are approximate.", "A shell's centre is the mean energy of the middle 80% of its filled states, over all its element's atoms, and its marks are the means around their 10% and 90% points. Its count includes its share of the bonds, so a formally empty shell has one too.", "Energies are from the Fermi level, and states are counted down to −12 eV. A shell may have gaps between its marks, so its centre is a mean and needn't be a level. Weight in a distant band can pull a mark far out, and the centre too.", "Densities of states are of both spins, and are converged to about 5%, except beside narrow peaks and in dips. Those at the Fermi level are averaged over about 0.1 eV, so beside a steep edge they take in its tail.", "The empty d shell of Ca is projected on for the shares, and not for the counts.", "The d shell of Ca is wide enough to take in part of the neighbours' states, so its weight at the Fermi level can be too high."], "caution": "Some of these results are doubtful; see the notes after them.", "values": {"filled_shells": {"Cu 3d": {"electrons_per_atom": 9.8, "centre_eV": -3.07, "lower_mark_eV": -4.5, "upper_mark_eV": -1.9}}, "states_at_the_fermi_level_per_eV_per_atom": 0.31, "mean_states_per_eV_per_atom_in_ranges_from_the_fermi_level": {"−1.5 to 0 eV": 0.33, "−0.3 to 0 eV": 0.32, "0 to 0.3 eV": 0.31, "0 to 1.5 eV": 0.37}, "shares_at_the_fermi_level_percent": {"Cu 3d": 26, "Ca 3d": 9, "the rest": 65}, "states_at_the_fermi_level_per_eV_per_atom_of_its_element": {"Ca 3d": 0.27, "Cu 3d": 0.089}}, "structure": {"cell": {"a": 8.489, "c": 12.345}, "sites": [["Ca", "6c", 0, 0, 0.3425], ["Cu", "6c", 0, 0, 0.097], ["Cu", "9d", 0.5, 0, 0.5], ["Cu", "18f", 0.2933, 0, 0], ["Cu", "18h", 0.1646, 0.8354, 0.1782]], "relaxed_in": "r²SCAN", "starting_structure": "a calculated one from the Alexandria database"}, "ground_state": {"method": "r²SCAN", "program": "our DFT code", "energy_above_hull_meV_per_atom": 12, "magnetic_order": "none"}, "notes_on_the_results": {"notes": ["Within 1.5 eV of the Fermi level the density of states, per eV and atom and averaged over about 0.1 eV, is highest (0.46) at +0.95 eV. Within 1.5 eV of the Fermi level it is lowest (0.29) at +0.05 eV.", "The rest of the states lies in shells that aren't named, such as most elements' outer s, or in no orbital, as between the atoms. At the Fermi level it is so large that the named shells are a poor description. Most metals' empty p shells aren't projected on, so their neighbours' counts and shares take in part of that weight."]}, "run_times": {"this_property": ["Our DFT code, r²SCAN single point with density of states, 2 runs (19 atoms, 6×6×6 k-mesh, 11×11×11 k-mesh for the density of states): 70 s to 2.4 min each on 16 vCPUs (Intel Xeon).", "Of these, the runs added for the analysis of the shells (methods run: r²SCAN) used 39 vCPU-minutes.", "Of these, the runs added for the analysis of the Fermi level (methods run: r²SCAN) used 19 vCPU-minutes.", "A calculation may also rest on runs that weren't added for it."]}}